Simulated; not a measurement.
{"formula": "Sc6CuIn2", "space_group": "P-62m", "property": "orbital make-up of the electronic states", "method": {"name": "r²SCAN, with Löwdin's projections of the states", "program": "our DFT code", "known_error": "In our tests on 61 crystals, our DFT code and VASP agreed within 0.05 eV on a centre and 1 point on a share nine times in ten, but another choice of orbitals often changes a share by 10 to 60% of itself, and typically moves a centre by 0.1 eV, or by 0.3 for an early metal's d and 0.7 for a metal's p."}, "notes": ["Our DFT code projects the states on free atoms' orbitals, made orthogonal by Löwdin's method, and our own script averages over energy, so counts and shares are approximate.", "A shell's centre is the mean energy of the middle 80% of its filled states, over all its element's atoms, and its marks are the means around their 10% and 90% points. Its count includes its share of the bonds, so a formally empty shell has one too.", "Energies are from the Fermi level, and states are counted down to −12 eV, or −17 for Sc 3d, In 5s and In 5p. A shell may have gaps between its marks, so its centre is a mean and needn't be a level. Weight in a distant band can pull a mark far out, and the centre too.", "Densities of states are of both spins, and are converged to about 5%, except beside narrow peaks and in dips. Those at the Fermi level are averaged over about 0.1 eV, so beside a steep edge they take in its tail.", "The rest of the states lies in shells that aren't named, such as most elements' outer s, or in no orbital, as between the atoms. Most metals' empty p shells aren't projected on, so their neighbours' counts and shares take in part of that weight.", "The d shell of Sc is wide enough to take in part of the neighbours' states, so its weight in the filled states and at the Fermi level can be too high.", "These states are calculated without spin–orbit coupling, which would split In 5p.", "The remaining notes are on the crystal's structure and ground state.", "r²SCAN can give a metal moments that are too large, or that the real one lacks, and can choose the wrong order."], "values": {"filled_shells": {"Sc 3d": {"electrons_per_atom": 1.8, "centre_eV": -1.23, "lower_mark_eV": -3.7, "upper_mark_eV": -0.2}, "Cu 3d": {"electrons_per_atom": 9.6, "centre_eV": -3.59, "lower_mark_eV": -3.8, "upper_mark_eV": -3.3}, "In 5s": {"electrons_per_atom": 1.3, "centre_eV": -5.76, "lower_mark_eV": -7.1, "upper_mark_eV": -2.9}, "In 5p": {"electrons_per_atom": 2.8, "centre_eV": -1.89, "lower_mark_eV": -4.3, "upper_mark_eV": -0.6}}, "states_at_the_fermi_level_per_eV_per_atom": 0.59, "mean_states_per_eV_per_atom_in_ranges_from_the_fermi_level": {"−1.5 to 0 eV": 0.87, "−0.3 to 0 eV": 0.66, "0 to 0.3 eV": 0.68, "0 to 1.5 eV": 1.09}, "shares_at_the_fermi_level_percent": {"Sc 3d": 80, "In 5p": 8, "Cu 3d": 1, "In 5s": 1, "the rest": 10}, "states_at_the_fermi_level_per_eV_per_atom_of_its_element": {"Sc 3d": 0.71, "Cu 3d": 0.057, "In 5s": 0.015, "In 5p": 0.22}}, "structure": {"cell": {"a": 8.145, "c": 3.518}, "sites": [["Sc", "3f", 0.3943, 0, 0], ["Sc", "3g", 0.7537, 0, 0.5], ["Cu", "1a", 0, 0, 0], ["In", "2d", "1/3", "2/3", 0.5]], "relaxed_in": "r²SCAN", "starting_structure": "a calculated one from the Alexandria database"}, "ground_state": {"method": "r²SCAN", "program": "our DFT code", "energy_above_hull_meV_per_atom": 20, "magnetic_order": "ferromagnetic"}, "notes_on_the_results": {"notes": ["Within 1.5 eV of the Fermi level the density of states, per eV and atom and averaged over about 0.1 eV, is highest (1.50) at +0.75 eV. Within 1.5 eV of the Fermi level it is lowest (0.54) at −1.30 eV."]}, "run_times": {"this_property": ["Our DFT code, r²SCAN single point with density of states (9 atoms, 250 k-points, 1,900-point k-mesh for the density of states, spin-polarised): 61 s on 16 vCPUs (AMD EPYC)."]}}